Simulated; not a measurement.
{"formula": "Ca3Pt2Ga9", "space_group": "Immm", "property": "electric field gradients and quadrupole couplings", "method": {"name": "r²SCAN", "program": "dft", "known_error": "These runs use's own PAW data, which differ from the ground state's."}, "notes": ["The gradients are for atoms at rest. Vzz is the tensor's principal value of largest size. A coupling is the size of eQVzz/h, for the isotope's tabulated quadrupole moment Q (Stone, IAEA, INDC(NDS)-0833, 2021). A site's number counts its element's sites in the structure's order.", "Spin–orbit coupling is left out, which can move the gradients at and beside Pt. In our tests it moved some heavy elements' by next to nothing, and Bi's in Bi₂Se₃ by over half.", "We haven't compared a gradient at Pt with measurement, so the known error doesn't cover it."], "caution": "Some of these results are doubtful; see the notes after them.", "structure": {"cell": {"a": 4.255, "b": 9.911, "c": 12.449}, "sites": [["Ca", "2a", 0, 0, 0], ["Ca", "4i", 0, 0, 0.3192], ["Pt", "4h", 0, 0.2314, 0.5], ["Ga", "2d", 0.5, 0, 0.5], ["Ga", "8l", 0, 0.2809, 0.1264], ["Ga", "8l", 0, 0.3689, 0.328]], "relaxed_in": "r²SCAN", "starting_structure": "a calculated one, made by putting other elements into a structure from the Materials Project or the Crystallography Open Database and relaxing it with the learned potential PET-OMat"}, "values": {"sites": {"Ca1": {"Vzz_1e21_V_per_m2": -0.96, "asymmetry": 0.14, "isotope": "43Ca", "quadrupole_coupling_size_MHz": 0.947, "highest_NQR_line_MHz": 0.203}, "Ca2": {"Vzz_1e21_V_per_m2": 0.96, "asymmetry": 0.94, "isotope": "43Ca", "quadrupole_coupling_size_MHz": 0.947, "highest_NQR_line_MHz": 0.184}, "Pt": {"Vzz_1e21_V_per_m2": 11.5, "asymmetry": 0.56, "Vzz_axis": "along b"}, "Ga1": {"Vzz_1e21_V_per_m2": -5.2, "asymmetry": 0.45, "isotope": "69Ga", "quadrupole_coupling_size_MHz": 21.5, "highest_NQR_line_MHz": 11.1}, "Ga2": {"Vzz_1e21_V_per_m2": 3.7, "asymmetry": 0.61, "isotope": "69Ga", "quadrupole_coupling_size_MHz": 15.3, "highest_NQR_line_MHz": 8.1}, "Ga3": {"Vzz_1e21_V_per_m2": -5.24, "asymmetry": 0.19, "isotope": "69Ga", "quadrupole_coupling_size_MHz": 21.7, "highest_NQR_line_MHz": 10.9}}}, "ground_state": {"method": "r²SCAN", "program": "dft", "energy_above_hull_meV_per_atom": 35, "magnetic_order": "none"}, "notes_on_the_results": {"notes": ["By Löwdin's projections in the DFT code, Pt's d orbitals hold 9.01 electrons, and dxy + dx²−y² − (dxz + dyz)/2 − dz² is −0.13, with z along the axis of Vzz. These counts move charge from anions to cations, so they compare only between sites with like neighbours, and to about 0.03 electron. A positive imbalance makes Vzz more positive, but uneven p orbitals, which aren't counted, often outweigh it.", "The gradient at Pt is what is left of large parts that cancel.", "At Ca1, Ca2, Ga1, Ga2 and Ga3, a coarser mesh of k-points may change the gradient by up to a quarter, or by 0.04 × 10²¹ V/m² where it is small.", "Where the asymmetry is near 1, Vzz's sign and axis say little."]}, "run_times": {"this_property": ["r²SCAN single point with electric field gradients (14 atoms, 675 k-points): 2.0 min on 4 vCPUs (Intel Xeon).", "r²SCAN single point with electric field gradients on a coarser k-mesh as a check (14 atoms, 375 k-points): 62 s on 4 vCPUs (Intel Xeon).", "r²SCAN single point (14 atoms, 375 k-points): 27 s on 16 vCPUs (Intel Xeon).", "Together these used 19 vCPU-minutes."]}}